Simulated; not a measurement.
{"formula": "SrMg2Sn2", "space_group": "P2_1/m", "property": "Bader charges", "method": {"name": "r²SCAN, with Bader's analysis of the density", "program": "our DFT code", "known_error": "In our tests on over 100 crystals, our DFT code's and VASP's mean charges of an element differed by 0.01 e in the median, and by about 0.3 e at most, in perchlorates, where our DFT code's match a calculation with all the electrons."}, "notes": ["Sites are numbered by element in the order of the structure's list, and are given only where an element's atoms differ by 0.05 e or more.", "A Bader charge is not an oxidation state: in a salt it's usually smaller, and in an alloy it also counts how the atoms share the space.", "Our own script averages the atoms' charges, and gives any maximum of the density on a bond between two like atoms of a non-metal or metalloid to those atoms.", "Electrons between the atoms, as in an electride, count as an atom's unless the density has a maximum there.", "The values leave out spin–orbit coupling."], "caution": "The crystal's structure or ground state is in some doubt; see the notes after the results.", "structure": {"cell": {"a": 4.794, "b": 4.795, "c": 12.182, "beta": 91.4}, "sites": [["Sr", "2e", 0.2305, 0.25, 0.2513], ["Mg", "2e", 0.2853, 0.25, 0.8639], ["Mg", "2e", 0.7488, 0.25, 0.5], ["Sn", "2e", 0.2573, 0.25, 0.6379], ["Sn", "2e", 0.7869, 0.25, 1.0001]], "relaxed_in": "r²SCAN", "starting_structure": "a guess, made by putting other elements into another crystal's structure, and relaxing or resizing it with learned potentials"}, "values": {"mean_charges_e": {"Sr": 1.39, "Mg": 1.45, "Sn": -2.15}, "charges_of_unlike_sites_e": {"Sn1": -2.82, "Sn2": -1.48}, "mean_basin_volumes_Å3": {"Sr": 22.6, "Mg": 8.2, "Sn": 50.5}}, "ground_state": {"method": "r²SCAN", "program": "our DFT code", "energy_above_hull_meV_per_atom": 12, "magnetic_order": "none"}, "notes_on_the_results": {"notes": ["The remaining notes are on the crystal's structure and ground state.", "The crystal lies 12 meV per atom above another structure of this formula, one from OQMD in space group I4/mmm."]}, "run_times": {"this_property": ["Our DFT code, r²SCAN single point with Bader charges (10 atoms, 324 k-points): 25 s on 16 vCPUs (Intel Xeon)."]}}